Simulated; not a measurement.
{"reaction": "GeH3(NEtMe) → GeH3 + NEtMe", "what": "Loss of NEtMe from (ethylmethylamino)germane as a radical, in the gas", "ligands": {"NEtMe": "ethylmethylamido"}, "about": "Each species is calculated as one uncharged molecule in vacuum, in its lowest form found, whatever its form in a real solid, liquid or vapour. Molecules are chosen to fill series, and some have never been made.", "series": ["Loss of NEtMe from MH3(NEtMe) as a radical, in the gas", "Loss of X from GeH3X as a radical, in the gas", "Loss of NEtMe from Ge(NEtMe)Z3 as a radical, in the gas"], "method": {"program": "The DFT code, in Gaussian basis sets, with all electrons and scalar relativity (X2C).", "structures": "Shapes, conformers and spins were searched with the learned potential OrbMol-v2. The lowest few of each spin were then relaxed in PBE0-D3(BJ), which also gave the harmonic vibrations. That used x2c-TZVPPall on C and H, and the energies' basis on other atoms.", "energies": "Single points on those structures, each with a search for lower electronic states, in x2c-TZVPPall (quadruple zeta from K on) with added diffuse functions, and with no counterpoise correction. Open shells are unrestricted, and so is a singlet where that lowers it. Each species has the spin that is lowest in ωB97M-V, which is the main method. ωB97M(2) is a double hybrid.", "CCSD(T)": "On restricted Hartree–Fock orbitals, in x2c-TZVPPall, plus MP2's change on going to x2c-QZVPPall with added diffuse functions. Hf to Hg instead have cc-pwCVTZ-PP and cc-pwCVQZ-PP, with core potentials. The valence is correlated, with any shells just under it, and the rest is frozen. It isn't extrapolated to a complete basis.", "thermal_terms": "An ideal gas at 1 bar, of rigid rotors with PBE0-D3(BJ)'s unscaled harmonic vibrations. The entropy of modes under about 100 cm⁻¹ is damped by Grimme's formula. Only one conformer counts, so entropies and free energies of floppy molecules are rough. All the methods share these terms, and the spin–orbit shift.", "charges_and_bond_orders": "Intrinsic charges and spin populations come from the DFT code's own form of intrinsic atomic orbitals, and bond orders are Wiberg–Mayer indices in similar orbitals.", "spin_orbit_coupling": "Only degenerate radicals' first-order lowering is counted, from their PBE0 orbitals, or for a free atom from the DFT code's built-in PBE atom."}, "check_against_measurements": "This reaction counts as unchecked, as the check had too few cases like it. On 36 measured main-group bond enthalpies (nearly all to H, halogens or alkyls, and none of them to Ga or In), ωB97M-V is off by a mean of 10 kJ/mol (3.1%), and passes the marks that were set beforehand.", "check_of_the_search": "Of 139 random reactions that were searched again, with 2.5 times the effort and other random starts, 0 of 263 species and 2 of 32 saddles came out over 4 kJ/mol lower. The largest fall in a barrier was 41 kJ/mol (13%). The reaction enthalpies moved by a mean of 0.1 kJ/mol (0.04%). That leaves out 1 whose repeat hadn't ended.", "products_less_reactants": {"enthalpy_at_298_K_kJ_per_mol": {"ωB97M-V": 288.6, "PBE0-D3(BJ)": 278.5, "r²SCAN-D4": 263.5, "ωB97M(2)": 301.0, "CCSD(T)": 299.7}, "agreement": "The 5 values agree on its sign. They span 37 kJ/mol, or 13% of ωB97M-V's.", "its_parts_kJ_per_mol": {"ωB97M-V electronic energy": 304.5, "spin–orbit shift": 0.0, "PBE0-D3(BJ) zero-point energy": -20.7, "heating to 298 K": 4.8}, "PBE0-D3(BJ)_entropy_at_298_K_J_per_mol_K": 173, "ωB97M-V_Gibbs_energy_at_1_bar_kJ_per_mol": {"298 K": 237, "500 K": 202, "700 K": 168}, "D3(BJ)_dispersion's_part_of_PBE0's_value_kJ_per_mol": 10.9}, "the_broken_bond_in_PBE0-D3(BJ)": {"ligand": "NEtMe", "distances_Å": {"Ge–N": 1.836}, "bond_order": 0.88, "relaxed_force_constant_N_per_m": 324, "ligand's_intrinsic_charge_e": -0.31, "ligand's_Bader_charge_e": -0.53, "electronic_energy_to_part_the_unrelaxed_fragments_kJ_per_mol": 303, "their_relaxation_afterwards_kJ_per_mol": {"the rest": -1, "the ligand": -9}}, "ceilings_on_the_rate": {"method": "A rough ceiling, as no path was searched: the equilibrium constant, times the rate at which the two products would rejoin if every collision of hard spheres 5 Å across did so, and at most kT/h. A barrier to rejoining, a change of spin or the need to line up makes the real rate lower, perhaps by powers of ten. It's the forward rate alone, in the high-pressure limit, so a small molecule at a reactor's pressure can be far slower, and a surface far faster. The rates aren't checked against measurements, and an error of 10 kJ/mol changes one 8-fold at 300 °C. The methods share their entropies, whose error can be tenfold too, and isn't in the spread.", "200 °C": {"log10_of_the_rate_per_s": {"ωB97M-V": -13.0, "PBE0-D3(BJ)": -11.9, "r²SCAN-D4": -10.2, "ωB97M(2)": -14.4, "CCSD(T)": -14.2}, "spread_across_methods_in_powers_of_ten": 4.1, "in_ωB97M-V": {"set_by": "the products' parting", "ΔH_kJ_per_mol": 288, "log10_of_the_prefactor_of_exp(−ΔH/RT)_per_s": 18.8}}, "300 °C": {"log10_of_the_rate_per_s": {"ωB97M-V": -7.5, "PBE0-D3(BJ)": -6.6, "r²SCAN-D4": -5.2, "ωB97M(2)": -8.6, "CCSD(T)": -8.5}, "spread_across_methods_in_powers_of_ten": 3.4, "in_ωB97M-V": {"set_by": "the products' parting", "ΔH_kJ_per_mol": 288, "log10_of_the_prefactor_of_exp(−ΔH/RT)_per_s": 18.7}}, "400 °C": {"log10_of_the_rate_per_s": {"ωB97M-V": -3.7, "PBE0-D3(BJ)": -2.9, "r²SCAN-D4": -1.7, "ωB97M(2)": -4.6, "CCSD(T)": -4.5}, "spread_across_methods_in_powers_of_ten": 2.9, "in_ωB97M-V": {"set_by": "the products' parting", "ΔH_kJ_per_mol": 287, "log10_of_the_prefactor_of_exp(−ΔH/RT)_per_s": 18.6}}}, "species": [{"species": "GeH3(NEtMe)", "name": "(ethylmethylamino)germane", "formula": "C3H11GeN", "spin": "singlet", "starts_relaxed": {"by the learned potential": 24, "by DFT, until clearly higher": 3}, "in_PBE0-D3(BJ)": {"bonds_to_the_centre": [{"ligand": "H", "count": 2, "distances_Å": {"Ge–H": 1.527}, "bond_order": 0.96, "relaxed_force_constant_N_per_m": 270, "ligand's_intrinsic_charge_e": -0.09}, {"ligand": "H", "count": 1, "distances_Å": {"Ge–H": 1.543}, "bond_order": 0.91, "relaxed_force_constant_N_per_m": 249, "ligand's_intrinsic_charge_e": -0.13}, {"ligand": "NEtMe", "count": 1, "distances_Å": {"Ge–N": 1.836}, "bond_order": 0.88, "relaxed_force_constant_N_per_m": 324, "ligand's_intrinsic_charge_e": -0.31}], "angles_degrees": {"H–Ge–H": [109, 112], "H–Ge–N": [107, 113]}, "centre's_charge_e": {"intrinsic": 0.62, "Bader": 1.6}, "dipole_moment_D": 0.49, "highest_filled_level_eV": -6.27, "orbital_gap_eV": 6.04, "zero_point_energy_kJ_per_mol": 351.0, "entropy_at_298_K_J_per_mol_K": 371, "strongest_harmonic_infrared_bands_[cm⁻¹,km/mol]": [[841, 190], [2074, 164], [2152, 89], [2162, 123], [2950, 90]], "atoms_Å": "Ge 0.000 0.000 0.000; H -1.359 -0.517 0.468; H 0.864 0.479 1.164; H -0.219 1.165 -0.987; C 3.104 -2.437 -1.156; C 2.264 -1.171 -1.122; N 0.878 -1.418 -0.768; C 0.135 -2.115 -1.794; H 3.052 -2.953 -0.196; H 2.771 -3.127 -1.932; H 4.148 -2.192 -1.363; H 2.692 -0.491 -0.379; H 2.343 -0.658 -2.097; H 0.542 -3.117 -1.959; H 0.139 -1.591 -2.764; H -0.905 -2.241 -1.484"}}, {"species": "GeH3", "name": "germanium trihydride", "formula": "H3Ge", "spin": "doublet", "⟨S²⟩_in_ωB97M-V": 0.751, "starts_relaxed": {"by the learned potential": 16, "by DFT, until clearly higher": 3}, "in_PBE0-D3(BJ)": {"bonds_to_the_centre": [{"ligand": "H", "count": 3, "distances_Å": {"Ge–H": 1.531}, "bond_order": 0.98, "relaxed_force_constant_N_per_m": 261, "ligand's_intrinsic_charge_e": -0.07}], "angles_degrees": {"H–Ge–H": [111]}, "centre's_charge_e": {"intrinsic": 0.21, "Bader": 0.98}, "centre's_intrinsic_spin_population": 0.97, "dipole_moment_D": 0.02, "highest_filled_level_eV": -6.28, "orbital_gap_eV": 3.5, "zero_point_energy_kJ_per_mol": 52.6, "entropy_at_298_K_J_per_mol_K": 230, "strongest_harmonic_infrared_bands_[cm⁻¹,km/mol]": [[697, 41], [858, 100], [2096, 14], [2142, 283]], "atoms_Å": "Ge 0.000 0.000 0.000; H -1.111 -0.764 -0.724; H 1.319 -0.076 -0.774; H -0.406 1.453 0.260"}}, {"species": "NEtMe", "name": "ethylmethylaminyl radical", "formula": "C3H8N", "smiles": "CC[N]C", "spin": "doublet", "⟨S²⟩_in_ωB97M-V": 0.754}], "run_times": ["search over shapes, conformers and spins, with the learned potential OrbMol-v2, 3 runs (4 to 16 atoms): 13 to 77 s each on 4 vCPUs (AMD EPYC, Intel Xeon).", "PBE0-D3(BJ) relaxations and vibrations, in the DFT code (16 atoms): 219 s on 8 vCPUs (AMD EPYC).", "single points in four functionals, with PBE0's charges and bond orders, in the DFT code (16 atoms): 54 s on 8 vCPUs (AMD EPYC).", "PBE0-D3(BJ) relaxations and vibrations, in the DFT code, 2 runs (4 to 12 atoms): 29 to 32 s each on 4 vCPUs (AMD EPYC).", "single points in four functionals, with PBE0's charges and bond orders, in the DFT code, 2 runs (4 to 12 atoms): 13 to 47 s each on 4 vCPUs (AMD EPYC).", "CCSD(T) in a triple-zeta basis, and MP2 in a quadruple-zeta one, in the DFT code (16 atoms): 86 s on 16 vCPUs (AMD EPYC).", "CCSD(T) in a triple-zeta basis, and MP2 in a quadruple-zeta one, in the DFT code (4 atoms): 5 s on 4 vCPUs (AMD EPYC).", "CCSD(T) in a triple-zeta basis, and MP2 in a quadruple-zeta one, in the DFT code (12 atoms): 94 s on 8 vCPUs (AMD EPYC).", "PBE0-D3(BJ) single points of the two unrelaxed fragments, in the DFT code (12 atoms): 9 s on 4 vCPUs (AMD EPYC)."]}